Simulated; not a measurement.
{"formula": "Y8GaGe3Te4", "space_group": "R-3m", "property": "plasma frequency and Fermi velocity", "method": {"name": "r²SCAN+rVV10", "program": "The DFT code and BoltzTraP2 26.3.1", "known_error": "In our tests on 28 metals, its plasma frequencies missed the measured ones by 13% in the median and were mostly too high, most of all in the magnets Fe and FeSn, at 1.7 and 2.6 times the measured."}, "notes": ["BoltzTraP2 interpolated the bands from 417 irreducible k-points. The sums over the Fermi surface are at 300 K, without spin–orbit coupling. The plasma frequency is Drude's, unscreened. All electrons are taken to have one mean free path λ, which isn't calculated. Correlations that make electrons heavier are left out.", "These are the figures of the magnetic order that is given, and can change much with that order."], "caution": "The crystal's structure or ground state is in some doubt; see the notes after the results.", "structure": {"cell": {"a": 8.415, "c": 21.439}, "sites": [["Y", "6c", 0, 0, 0.2607], ["Y", "18h", 0.1658, 0.8342, 0.592], ["Ga", "3a", 0, 0, 0], ["Ge", "9e", 0.5, 0, 0], ["Te", "3b", 0, 0, 0.5], ["Te", "9d", 0.5, 0, 0.5]], "relaxed_in": "r²SCAN+rVV10", "starting_structure": "a calculated one from the Alexandria database"}, "values": {"plasma_frequency_eV": 1.89, "rms_fermi_velocity_1e5_m_per_s": 2.98, "resistivity_times_mean_free_path_1e-16_ohm_m2": 44.0, "lowest_plasma_frequency_eV": 1.46, "highest_plasma_frequency_eV": 2.08, "resistivity_times_mean_free_path_along_best_axis_1e-16_ohm_m2": 36.9, "resistivity_times_mean_free_path_along_worst_axis_1e-16_ohm_m2": 71.4, "spin_polarisation_of_current_percent": -4}, "ground_state": {"method": "r²SCAN+rVV10", "program": "dft", "energy_above_hull_meV_per_atom": 48, "magnetic_order": "ferromagnetic", "kind_of_order_is_decided_in_this_method": false}, "notes_on_the_results": {"notes": ["The plasma frequency is 2.08 eV in the ab plane and 1.46 along c, with a root mean square of 1.89.", "The resistivity times λ is 36.9 × 10⁻¹⁶ Ω m² in the ab plane and 71.4 along c, with a harmonic mean of 44.0.", "The mean plasma frequency is 1.31 eV for the majority spin and 1.36 eV for the minority spin, which add in squares. In these sums the two spins have 0.16 and 0.26 states per eV and atom, with root-mean-square velocities of 3.37 and 2.71 × 10⁵ m/s. With one relaxation time, the current's spin polarisation is 4%, in favour of the minority spin.", "The remaining notes are on the crystal's structure and ground state.", "The magnetic order is undecided, since the lowest states are too close to rank with confidence. DFT often gives a metal weak moments that the real one lacks, so this one's may not be real."]}, "run_times": {"this_property": ["r²SCAN+rVV10 single point with band energies, 7 runs (16 atoms, 8×8×8 k-mesh, spin-polarised): from 30 s (bands at 32 k-points) to 96 s (bands at 417 k-points) on 16 vCPUs, summing to 7.2 min.", "BoltzTraP2, band interpolation and Boltzmann transport, 4 runs (16 atoms): from 3 s (19 bands, 32 irreducible k-points) to 4 s (20 bands, 417 irreducible k-points) on 4 vCPUs (Intel Xeon), summing to 13 s.", "Together these used 1.9 vCPU-hours."]}}